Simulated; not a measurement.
{"formula": "Zn2Sn3O8", "space_group": "C2/m", "property": "elastic stiffness", "method": {"name": "r²SCAN, from the stresses under strains of about 1% with the atoms relaxed, at 0 K", "program": "dft", "known_error": "In our tests of r²SCAN on semiconductors and insulators without moments, the bulk modulus was typically 6% from the measured one (167 crystals), and the shear modulus 4%, mostly too high (57)."}, "notes": ["The constants are the independent ones, in Voigt's notation, with x along a and y in the plane of a and b.", "The first three moduli are a polycrystal's, as Hill's means of Reuss's and Voigt's bounds, and they give the sound speeds and the Debye temperature. The hydrostatic bulk modulus is a single crystal's, in the limit of zero pressure. The minimum conductivity is Cahill's estimate of what vibrations alone would carry in the same solid fully disordered, at high temperature, and isn't the crystal's.", "An elastically stable crystal can still have unstable vibrations.", "The values leave out spin–orbit coupling.", "The remaining notes are on the crystal's structure and ground state.", "The gap of an oxide of Zn, Cd, In or tetravalent Sn in r²SCAN is often half the real one."], "structure": {"cell": {"a": 10.149, "b": 6.315, "c": 5.4, "beta": 111.95}, "sites": [["Zn", "4i", 0.3298, 0, 0.8698], ["Sn", "2a", 0, 0, 0], ["Sn", "4h", 0, 0.262, 0.5], ["O", "4i", 0.115, 0, 0.7416], ["O", "4i", 0.3823, 0, 0.2626], ["O", "8j", 0.1106, 0.2366, 0.2538]], "relaxed_in": "r²SCAN", "starting_structure": "a calculated one from the Alexandria database"}, "values": {"bulk_modulus_GPa": 138, "shear_modulus_GPa": 54.3, "young_modulus_GPa": 144, "poisson_ratio": 0.33, "elastically_stable": true, "elastic_constants_GPa": {"C11": 152, "C12": 101, "C13": 99.1, "C22": 309, "C23": 104, "C33": 262, "C44": 75.5, "C55": 48.3, "C66": 47.4, "C15": -7.4, "C25": -25.7, "C35": -36.5, "C46": -32.6}, "density_g_per_cm3": 6.36, "hydrostatic_bulk_modulus_GPa": 127, "bulk_modulus_bounds_GPa": [127, 148], "shear_modulus_bounds_GPa": [46.3, 62.2], "universal_anisotropy_index": 1.9, "bulk_over_shear_modulus": 2.54, "young_moduli_along_x_y_z_GPa": [98.2, 230, 174], "linear_compressibilities_along_x_y_z_per_TPa": [4.58, 1.32, 1.96], "longitudinal_sound_speed_km_per_s": 5.74, "transverse_sound_speed_km_per_s": 2.92, "mean_sound_speed_km_per_s": 3.27, "debye_temperature_K": 422, "minimum_lattice_thermal_conductivity_W_per_m_K": 1.2}, "ground_state": {"method": "r²SCAN", "program": "dft", "energy_above_hull_meV_per_atom": 84, "magnetic_order": "none"}, "run_times": {"this_property": ["r²SCAN relaxation in a fixed cell for the elastic constants, 9 runs (13 atoms, 126 k-points): from 6 s (1 step) to 17 s (5 steps) on 16 vCPUs (AMD EPYC), summing to 1.8 min."]}}